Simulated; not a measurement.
{"formula": "AlPO4", "space_group": "P3_121", "property": "effective masses", "method": {"name": "r²SCAN without spin–orbit coupling or phonons, as the bare bands' conductivity masses, averaged over each edge's carriers at 300 K", "program": "The DFT code and BoltzTraP2 26.3.1", "known_error": "We have no test on bands as narrow as its holes', whose masses depend strongly on the functional, and whose real carriers often hop as small polarons, while in our tests the electrons' masses of 12 semiconductors were 8% off HSE06's."}, "notes": ["A carrier's mass is the harmonic mean over directions.", "The distance to the next band is the least at one k-point, among the states within 0.1 eV of the edge.", "The remaining notes are on the crystal's structure and ground state.", "The gap in r²SCAN is typically 20 to 30% too narrow, by our tests."], "values": {"electron_mass_mₑ": 0.52, "electron_masses_by_direction_mₑ": {"in the ab plane": 0.52, "along c": 0.51}, "electron_density_of_states_mass_mₑ": 0.51, "effective_density_of_conduction_states_at_300_K_per_cm3": 9.2e+18, "conduction_bottom_at": "Γ", "distance_to_the_next_conduction_band_eV": 1.26, "hole_mass_mₑ": 7.4, "hole_masses_by_direction_mₑ": {"in the ab plane": 15, "along c": 3.6}, "hole_density_of_states_mass_mₑ": 13, "effective_density_of_valence_states_at_300_K_per_cm3": 1.2e+21, "valence_top_at": "K", "distance_to_the_next_valence_band_eV": 0.0}, "structure": {"cell": {"a": 4.952, "c": 10.972}, "sites": [["Al", "3a", 0.4658, 0, "1/3"], ["P", "3b", 0.4659, 0, "5/6"], ["O", "6c", 0.1229, 0.7069, 0.2694], ["O", "6c", 0.1557, 0.7413, 0.7833]], "relaxed_in": "r²SCAN", "starting_structure": "a measured one from the Crystallography Open Database"}, "ground_state": {"method": "r²SCAN", "program": "dft", "energy_above_hull_meV_per_atom": 0, "magnetic_order": "none"}, "run_times": {"this_property": ["r²SCAN single point with band energies, 2 runs (18 atoms, 75 k-points): 12 s (bands at 3 k-points) and 19 s (bands at 31 k-points) on 4 vCPUs.", "r²SCAN single point with band energies, 4 runs (18 atoms, 75 k-points): from 11 s (bands at 178 k-points) to 25 s (bands at 320 k-points) on 16 vCPUs (AMD EPYC), summing to 61 s.", "BoltzTraP2, band interpolation and Boltzmann transport (18 atoms, 6 bands, 383 irreducible k-points): 17 s on 4 vCPUs (AMD EPYC).", "Together these used 19 vCPU-minutes."]}}